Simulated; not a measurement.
{"film": "amorphous Ga–Zn oxide (Ga:Zn = 2:1)", "defect": "an oxygen vacancy", "method": "Plane-wave PAW DFT in VASP 6.6.1, with the potentials In_d, Ga_d_GW, Zn, O and H, at 450 eV, in a periodic amorphous cell of about 72 metal atoms, made self-consistent at the one k-point (¼, ¼, ¼). Each run begins with a rough one in PBEsol, which in a charged cell gives a BRMIX warning, as it starts from neutral atoms. Every run is a single point at a structure that r²SCAN relaxed in our DFT code, in a cell that a learned potential had quenched. A defect's structure is a minimum from a search about one site. It needn't be the lowest there, nor its charge the stable one. The cell has one defect for about 100 O, and a uniform background cancels any charge. Its O are matched to the perfect film's by the least movement, which also names any vacant site, and a distance from the defect is from the nearest of that site and its H. The O K edge is the absorption of X-rays by one O's 1s electron, in the dipole approximation, as the mean of three polarisations. The cell is made self-consistent, without spin, with a whole 1s electron or half of one taken from that O and from the cell, in the meta-GGA r²SCAN or LAK. With that density held, the empty levels are found at four special k-points. A line's energy is its level, plus the cost in total energy of the whole hole in the same functional, plus one constant for each method, which puts crystalline ZnO's highest peak at 537.6 eV, the median of seven published spectra, which span 1.1 eV. Lines are Gaussians, 1 eV wide at half height, and there are no vibrations or excitations of a second electron. Everything is for 528 to 548 eV. The edge is where the cross-section first reaches 0.25 Mb, the mean energy is weighted by it, and a peak is a maximum that stands out by 3% of the highest. An initial-state shift is the depth of r²SCAN's 1s level with no hole, less the mean in the perfect cell. For that, the levels of the half of the atoms that lie furthest from the defect are aligned with the perfect cell's. The O is the hydroxyl's, or at a vacancy the one within 4 Å whose level the vacancy changes most, up or down. It's compared with the O at the same site of the perfect film. A film's spectrum would be the mean over all its O. The initial-state shifts aren't corrected for the charged defect's periodic images or background. In, Ga and Zn count as bonded to O within 2.65, 2.35 and 2.5 Å, and to H within 2.45, 2.2 and 2.25, and H to O within 1.3.", "film's_making": "The film is modelled by 8 cubic, periodic and stoichiometric cells of 168 atoms, with no surface and no hydrogen of their own. A learned potential cooled each from a melt, at 10 K/ps from 1,900 to 700 K, at no pressure. r²SCAN relaxed the cells to zero pressure, though a cube keeps a shear stress of about 1 GPa, and aged them: it put a vacancy (neutral, and +2) or a proton at each O, or a hydride beside each metal atom, relaxed, undid that and relaxed again, and kept any form that was over 0.04 eV lower with no O–O or metal–metal bond. A wider search can still find lower ones. A sputtered or ALD film isn't made so, and its structure may differ.", "known_errors": "At three sites in r²SCAN with a whole hole, a 3×3×3 mesh in place of the four k-points changed the cross-section by 1% on average, and moved the edge and peaks by at most 0.1 eV, though a faint peak can come or go. No larger cell was tried, and no second code has repeated a spectrum.", "lab_check": "Six measured peaks of crystalline β-Ga₂O₃, In₂O₃ and Mg(OH)₂ were compared with our nearest ones. On the scale that we had fixed beforehand, from the highest peaks of ZnO and MgO, r²SCAN's with a whole hole were 1.0 eV off on average, or 30% of the peaks' spacing, which misses our bar of 15%. That matched different peaks of MgO, so after seeing the spectra we set the scale here on ZnO alone. On it the miss is 0.5 eV (15%) with a whole hole in either functional, which is no fresh test. Half a hole does as well on the oxides, but gives no separate first peak in the hydroxide. The heights weren't checked, and we found no measured spectrum of a film like these or of a defect.", "series": "O K edges: oxygen vacancies in amorphous Ga–Zn oxide (Ga:Zn = 2:1)", "cell": {"name": "cell 7, site 140", "atoms_with_no_defect": "Ga48 Zn24 O96", "side_Å": 12.9, "film's_density_g/cm³": 5.08}, "charge": "+2", "metals_about_the_vacant_site_in_the_perfect_film": "Ga3", "atoms_within_4_Å_of_the_defect_or_described_below,_by_their_numbers_in_this_cell,_xyz_in_Å": "the vacant site: 0.00 0.00 0.00; O 147: -0.55 -0.36 1.61; Ga 14: -1.84 -0.81 0.22; Ga 18: 1.18 -0.44 2.16; O 76: -2.44 -0.51 -1.63; O 137: 2.29 -1.52 1.22; O 101: 2.91 0.69 -0.53; O 78: 1.18 0.02 -2.85; O 99: 0.86 2.71 -1.20; O 141: -1.69 -2.60 0.02; Ga 45: 1.98 1.44 -1.93; O 94: 1.58 1.36 2.39; O 105: -2.95 0.03 1.45; Ga 40: -1.79 0.27 3.01; Ga 17: 3.36 -1.13 -0.15; Ga 25: 1.52 -1.79 -2.87; Ga 32: -2.29 0.97 -2.84; Zn 62: 0.12 2.68 2.77; O 72: -2.54 2.43 -1.70; O 144: 0.14 -2.95 -2.61", "O": "atom 137", "is": "the most changed O within 4 Å", "neighbours_(and_how_many_O_each_metal_has)": "Ga at 1.79 Å (4 O), Ga at 1.82 Å (4 O), Zn at 2.10 Å (5 O)", "from_the_defect_Å": 3.01, "in_the_perfect_film": "Ga at 1.81 Å (4 O), Ga at 1.83 Å (4 O), Zn at 2.04 Å (5 O)", "moved_from_there_Å": 0.27, "initial-state_shift_in_r²SCAN_eV": -0.2, "of_which_the_change_from_the_perfect_film_eV": -0.31, "absorption_in_the_perfect_film": {"cross-section_in_Mb_at_every_0.5_eV_from_528_eV": {"r²SCAN, whole hole": "0.00 0.00 0.00 0.00 0.00 0.00 0.01 0.04 0.13 0.27 0.50 0.78 0.93 0.97 0.94 0.89 0.93 0.95 0.92 0.88 0.84 0.84 0.77 0.66 0.59 0.60 0.53 0.41 0.35 0.32 0.30 0.29 0.33 0.37 0.36 0.31 0.30 0.30 0.31 0.33 0.35", "r²SCAN, half a hole": "0.00 0.00 0.00 0.00 0.00 0.00 0.01 0.04 0.11 0.23 0.40 0.54 0.67 0.84 0.88 0.93 1.06 1.14 1.12 1.01 0.99 1.01 0.98 0.91 0.90 0.86 0.73 0.59 0.49 0.42 0.38 0.40 0.44 0.42 0.38 0.36 0.35 0.35 0.35 0.36 0.40", "LAK, whole hole": "0.00 0.00 0.00 0.00 0.00 0.00 0.01 0.07 0.16 0.30 0.52 0.77 0.90 0.96 0.94 0.89 0.91 0.91 0.88 0.87 0.83 0.79 0.71 0.61 0.56 0.57 0.50 0.39 0.34 0.31 0.28 0.28 0.33 0.37 0.35 0.31 0.29 0.29 0.30 0.32 0.34"}, "peaks_in_eV_(and_Mb)": {"r²SCAN, whole hole": "534.6 (0.97), 536.4 (0.96), 544.6 (0.37)", "r²SCAN, half a hole": "536.7 (1.15), 544.1 (0.44)", "LAK, whole hole": "534.6 (0.97), 536.2 (0.92), 544.6 (0.37)"}, "edge_eV": {"r²SCAN, whole hole": 532.43, "r²SCAN, half a hole": 532.57, "LAK, whole hole": 532.35}, "mean_energy_eV": {"r²SCAN, whole hole": 538.56, "r²SCAN, half a hole": 539.03, "LAK, whole hole": 538.5}}, "absorption_with_the_defect": {"cross-section_in_Mb_at_every_0.5_eV_from_528_eV": {"r²SCAN, whole hole": "0.00 0.00 0.00 0.00 0.00 0.00 0.01 0.06 0.17 0.34 0.50 0.65 0.81 0.93 0.95 0.92 0.94 0.88 0.82 0.79 0.76 0.79 0.85 0.87 0.76 0.58 0.50 0.48 0.42 0.34 0.29 0.27 0.28 0.32 0.34 0.32 0.29 0.28 0.29 0.32 0.36", "r²SCAN, half a hole": "0.00 0.00 0.00 0.00 0.00 0.00 0.03 0.08 0.17 0.26 0.37 0.49 0.61 0.75 0.86 0.99 1.03 0.97 0.93 0.91 0.90 0.92 1.04 1.20 1.07 0.84 0.73 0.68 0.58 0.46 0.38 0.35 0.36 0.40 0.40 0.37 0.34 0.33 0.34 0.37 0.40", "LAK, whole hole": "0.00 0.00 0.00 0.00 0.00 0.00 0.02 0.08 0.20 0.36 0.51 0.67 0.84 0.97 0.94 0.86 0.87 0.84 0.83 0.79 0.72 0.73 0.80 0.84 0.72 0.52 0.48 0.46 0.39 0.32 0.28 0.27 0.28 0.32 0.34 0.31 0.27 0.27 0.29 0.33 0.36"}, "peaks_in_eV_(and_Mb)": {"r²SCAN, whole hole": "534.8 (0.96), 539.3 (0.88), 545.0 (0.34)", "r²SCAN, half a hole": "535.8 (1.04), 539.5 (1.20), 544.8 (0.41)", "LAK, whole hole": "534.6 (0.98), 539.4 (0.85), 544.8 (0.34)"}, "edge_eV": {"r²SCAN, whole hole": 532.24, "r²SCAN, half a hole": 532.42, "LAK, whole hole": 532.16}, "mean_energy_eV": {"r²SCAN, whole hole": 538.59, "r²SCAN, half a hole": 539.09, "LAK, whole hole": 538.51}}, "change_from_the_perfect_film_eV": {"edge": {"r²SCAN, whole hole": -0.19, "r²SCAN, half a hole": -0.14, "LAK, whole hole": -0.2}, "mean energy": {"r²SCAN, whole hole": 0.03, "r²SCAN, half a hole": 0.06, "LAK, whole hole": 0.02}}, "run_times": ["r²SCAN ground state, with core levels and field gradients, in VASP, 2 runs (167 to 168 atoms): 568 to 605 s each on 16 vCPUs (AMD EPYC).", "r²SCAN single point with a core hole, and its absorption at that density, in VASP, 2 runs (167 to 168 atoms): 1,788 to 2,047 s each on 16 vCPUs (Intel Xeon).", "r²SCAN single point with half a core hole, and its absorption at that density, in VASP, 2 runs (167 to 168 atoms): 2,174 to 2,475 s each on 16 vCPUs (AMD EPYC).", "LAK single point with a core hole, and its absorption at that density, in VASP, 2 runs (167 to 168 atoms): 2,589 to 5,300 s each on 16 vCPUs (AMD EPYC).", "LAK ground state, with core levels and field gradients, in VASP, 2 runs (167 to 168 atoms): 659 to 849 s each on 16 vCPUs (Intel Xeon)."]}